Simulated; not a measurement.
{"series": "Capture at the levels of P_Si–V_Si in 4H-SiC", "what_changes": "the charge", "about": "These values are gathered from the members' own records, and the series may have further members that aren't given here. A pair of members is compared in the methods that have both. The methods disagree on it if two put it in opposite orders, each by more than any stated margin, and it's otherwise too close to tell if one is within that margin. Signs are counted likewise. A percentage is null where the mean size is within the margin. Agreement between methods doesn't show that they're right.", "quantities": [{"quantity": "the level above the valence band, in eV", "methods_and_checks": ["DFT, in supercells of 120 to 224 sites, with the screened hybrid HSE06, r²SCAN with 1/ε∞ of exact exchange (DD-r²SCAN), the middle-range hybrid HISS and plain r²SCAN. Each has its own band edges and its own curves, along the line between the two charges' minima. A small v is a vacancy. HSE06's levels passed their lab check, missing 55 measured ones, mostly in Si, Ge and GaN, by 0.13 eV on average (10% of the gap), while HISS's and r²SCAN's failed it. HSE06's differences within a host missed by 0.14 eV, nearly their own mean size, its only three in oxides were about 0.4 eV too shallow, and no gate oxide or silicon nitride was checked."], "members": [{"member": "(+2/+1)", "note": "It lies on the quasi-cubic site of Si and the quasi-cubic site of Si. Its own record has further notes.", "HSE06": 0.54, "DD-r²SCAN": 0.68, "HISS": 0.47, "r²SCAN": 0.47}, {"member": "(+1/0)", "note": "It lies on the quasi-cubic site of Si and the quasi-cubic site of Si.", "HSE06": 1.5, "DD-r²SCAN": 1.58, "HISS": 1.51, "r²SCAN": 1.3}], "agreement": {"margin": 0.03, "all methods": {"on_each_member's_sign": {"agree": 2, "disagree": 0}, "on_each_pair's_order": {"disagree": 0}}, "DD-r²SCAN against HSE06": {"on_each_member's_sign": {"agree": 2, "disagree": 0}, "on_each_pair's_order": {"disagree": 0}, "mean_difference": 0.11, "mean_absolute_difference_as_percent_of_the_mean_size": 10.8, "mean_absolute_difference_in_changes_between_members_as_percent_of_their_mean_size": 6.2}, "HISS against HSE06": {"on_each_member's_sign": {"agree": 2, "disagree": 0}, "on_each_pair's_order": {"disagree": 0}, "mean_difference": -0.03, "mean_absolute_difference_as_percent_of_the_mean_size": 3.9, "mean_absolute_difference_in_changes_between_members_as_percent_of_their_mean_size": 8.3}, "r²SCAN against HSE06": {"on_each_member's_sign": {"agree": 2, "disagree": 0}, "on_each_pair's_order": {"disagree": 0}, "mean_difference": -0.135, "mean_absolute_difference_as_percent_of_the_mean_size": 13.2, "mean_absolute_difference_in_changes_between_members_as_percent_of_their_mean_size": 13.5}}}, {"quantity": "the mean of the two charges' relaxation energies, in eV", "methods_and_checks": ["DFT, in supercells of 120 to 224 sites, with the screened hybrid HSE06, r²SCAN with 1/ε∞ of exact exchange (DD-r²SCAN), the middle-range hybrid HISS and plain r²SCAN. Each has its own band edges and its own curves, along the line between the two charges' minima. A small v is a vacancy. These missed their lab check: 20 in HSE06, mostly in GaN, were too large by 0.17 eV on average (53% of their mean), as an offset and not a factor, though changes within a host were good to 28%."], "members": [{"member": "(+2/+1)", "note": "It lies on the quasi-cubic site of Si and the quasi-cubic site of Si. Its own record has further notes.", "HSE06": 0.35, "DD-r²SCAN": 0.35, "HISS": 0.39, "r²SCAN": 0.31}, {"member": "(+1/0)", "note": "It lies on the quasi-cubic site of Si and the quasi-cubic site of Si.", "HSE06": 0.38, "DD-r²SCAN": 0.38, "HISS": 0.43, "r²SCAN": 0.33}], "agreement": {"margin": 0.03, "all methods": {"on_each_member's_sign": {"agree": 2, "disagree": 0}, "on_each_pair's_order": {"agree": 0, "disagree": 0}}, "DD-r²SCAN against HSE06": {"on_each_member's_sign": {"agree": 2, "disagree": 0}, "on_each_pair's_order": {"agree": 0, "disagree": 0}, "mean_difference": 0.0, "mean_absolute_difference_as_percent_of_the_mean_size": 0.0, "mean_absolute_difference_in_changes_between_members_as_percent_of_their_mean_size": 0.0}, "HISS against HSE06": {"on_each_member's_sign": {"agree": 2, "disagree": 0}, "on_each_pair's_order": {"agree": 0, "disagree": 0}, "mean_difference": 0.045, "mean_absolute_difference_as_percent_of_the_mean_size": 12.3, "mean_absolute_difference_in_changes_between_members_as_percent_of_their_mean_size": 33.3}, "r²SCAN against HSE06": {"on_each_member's_sign": {"agree": 2, "disagree": 0}, "on_each_pair's_order": {"agree": 0, "disagree": 0}, "mean_difference": -0.045, "mean_absolute_difference_as_percent_of_the_mean_size": 12.3, "mean_absolute_difference_in_changes_between_members_as_percent_of_their_mean_size": 33.3}}}, {"quantity": "the classical barrier to capturing a hole, in eV, where the level is in the gap and the curves give one under 2.5", "methods_and_checks": ["DFT, in supercells of 120 to 224 sites, with the screened hybrid HSE06, r²SCAN with 1/ε∞ of exact exchange (DD-r²SCAN), the middle-range hybrid HISS and plain r²SCAN. Each has its own band edges and its own curves, along the line between the two charges' minima. A small v is a vacancy. These missed their lab check: half of 16 in HSE06 were 0.12 to 2.3 eV where the measured activation energy is under 0.09, so a high one doesn't show that the real capture is slow."], "members": [{"member": "(+2/+1)", "note": "It lies on the quasi-cubic site of Si and the quasi-cubic site of Si. Its own record has further notes.", "HSE06": 0.03, "DD-r²SCAN": 0.08, "HISS": 0.01, "r²SCAN": 0.02}, {"member": "(+1/0)", "note": "It lies on the quasi-cubic site of Si and the quasi-cubic site of Si."}]}]}